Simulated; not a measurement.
{"property": "hyperfine couplings of a paramagnetic defect, as ESR and ENDOR would see them", "host": "wurtzite ZnO", "formula": "ZnO", "defect": "Ru on a site of Zn", "symbol": "Ru_Zn", "charge": 1, "spin_S": "5/2", "method": "Every coupling is calculated by DFT, and not measured, in the plane-wave PAW program VASP 6.6.1 (a patched build), with the tensors as in Szász, Hornos, Marsman and Gali (Phys. Rev. B 88, 075202). Each is under its method's name: the screened hybrid HSE06; DD-PBE0, an unscreened hybrid with a share of 1/ε∞ = 0.229 of exact exchange (with ε∞ from r²SCAN in our DFT code); the meta-GGA r²SCAN; or the GGA PBEsol. With less exact exchange a trapped carrier tends to spread further. The cell has 140 sites, on r²SCAN's lattice from our DFT code, with the Γ point alone, a cutoff of 400 eV and the PAW files O, Ru_sv_GW and Zn_GW. The starting structure and the spin came from an earlier search over sites, shapes and spins, in r²SCAN and HSE06 in our DFT code. HSE06 relaxed it at that spin, aiming at forces under 0.05 eV/Å. Each method was then made self-consistent at that one structure and spin, from HSE06's orbitals. To show the one k-point's error, which is probably smaller in the hybrids, PBEsol was also run on a 2×2×2 Monkhorst–Pack mesh. The contact term includes VASP's perturbative term for the core's polarisation at O and Ru, which VASP finds with a GGA's potential in every method. It leaves out the frozen core's polarisation at Zn. No zero-field splitting is given, since this method can't give one for spins on heavier atoms or on separate anions. The calculation is scalar-relativistic, with no spin–orbit coupling, and so has no g shift and no orbital term. It has no vibrations either. Nuclear spins, moments and abundances are from EasySpin's table, after Stone (IAEA INDC(NDS)-0658 and 0650). For Zn the quadrupole moment is from Stone's later table (INDC(NDS)-0833).", "lab_check": "For transition-metal guests' own nuclei, the method missed its check against 28 measured couplings: HSE06's median error in a coupling's size was 39%, with 8 within 30%. DD-PBE0's was 39%, r²SCAN's 51% and PBEsol's 48%. Even the 16 d³ and d⁵ ions of V to Fe, which have little orbital moment, were all too small in size in HSE06, by 30 to 57%. The 5 d⁷ and d⁸ ions of Co, Ni and Cu, whose orbital term is left out, were all too large, by 15 to 216%. For nuclei other than transition-metal guests' own, the method passed its check against 73 measured couplings of 45 centres: HSE06's median error in a coupling's size was 7%, with 65 within 30%. DD-PBE0's was 7%, r²SCAN's 10% and PBEsol's 19%. HSE06's median error in 16 measured quadrupole couplings' sizes was 8%, and 58 of 71 centres had the point group of their source's model. Signs weren't checked, and many of the measured values were read from abstracts or from others' tables. Another 8 measured centres have no finished calculation.", "known_error": "In tests in HSE06 on a few centres, the largest coupling of the atom with the most spin changed by up to 7% in a cell twice as large (5 centres, in SiC, AlN, Si₃N₄ and HfO₂), by up to 3% with a higher cutoff and finer grids (9 centres), and by under 1% when relaxed further (10). In the first two of those tests, weaker couplings changed by up to 11% and 6%. All of those were at the Γ point. For five more centres in smaller cells of InGaZnO₄, In₂O₃ and ZnO, three of them at a mean-value point, the higher cutoff and finer grids changed none by over 4%. In narrower gaps the spin reaches further, and the errors are larger: for Se⁺ in Si, in PBEsol, 512 sites on a mesh changed the nearest Si's coupling by about 20%, and a weaker one by over a factor of two. Each PAW file was tested on a few small radicals or free ions, against all-electron X2C in PySCF in the same functional, with the coupling's operator by our own code. Each isotope below has VASP's error in a for the worst test with s-like spin, and for the worst with pure p or d spin, whose a comes from polarisation alone, where there was such a test. Those errors are percentages of the all-electron HSE06 value, and a positive one lies on the side away from zero. With p or d spin, much of r²SCAN's and PBEsol's difference from HSE06 in a is this error in the core's treatment, so b and the atoms' spins compare the functionals more fairly. The field gradients weren't tested in that way. Quadrupole couplings of B, Zn, Ga, Ge and In may be somewhat off. Searching 47 defects again, with three times the random moves, found a state that was over 0.1 eV lower at 5 of their 154 stable charges (3%), all in oxides.", "definitions": "Couplings are for H = S·A·I, with the state's whole spin S, and include the sign of the isotope's magnetic moment. The isotropic part a is the contact term. The axial part b is half of the dipolar principal value of largest size, so an axial tensor has a + 2b along its axis and a − b across it. At g = 2, 28.0 MHz splits a line by 1 mT. Vzz is the electric field gradient's principal value of largest size, and η is |Vxx − Vyy|/|Vzz|. In the methods other than HSE06, b and Vzz are from the principal values whose axes lie nearest to HSE06's. An atom's spin is the net spin, in electrons, of all the space that is nearer to it than to any other atom, so a vacancy's is shared among its neighbours. The parts by angular momentum are those within its PAW sphere, which misses much of a diffuse orbital and can take in some of a neighbour's. Places are in Å from the defect's middle. They and the axes are in the Cartesian frame of the primitive cell below. A small v is a vacancy.", "notes": ["Another state, with S = 1/2, was relaxed too, and in HSE06 lies 0.20 eV above this one.", "Spin lies in the d shell of Ru. Except in high-spin d⁵ and octahedral d³, the missing orbital term can change its couplings by up to a factor of three, or even their sign.", "The quadrupole coupling of Ru may be somewhat off, through its PAW file."], "structure_in_HSE06": {"in_words": "One Ru lies on a 4-fold site of Zn, with 4 O at 2.04 to 2.05 Å.", "atoms_as_element_x_y_z_spin": ["Ru 0.00 0.00 0.00 3.79", "O -1.68 -0.97 -0.64 0.27", "O 0.00 1.94 -0.64 0.27", "O 1.68 -0.97 -0.64 0.27", "O 0.00 0.00 2.05 0.27"]}, "spin_on_all_atoms_by_element": {"HSE06": {"O": 1.13, "Ru": 3.79, "Zn": 0.08}, "DD-PBE0": {"O": 1.14, "Ru": 3.77, "Zn": 0.09}, "r²SCAN": {"O": 1.21, "Ru": 3.67, "Zn": 0.12}, "PBEsol": {"O": 1.3, "Ru": 3.51, "Zn": 0.19}, "PBEsol on the mesh": {"O": 1.3, "Ru": 3.5, "Zn": 0.2}}, "isotopes": {"¹⁰¹Ru": {"I": "5/2", "γ/2π_MHz/T": -2.195, "Q_barn": 0.46, "natural_abundance_percent": 17.06, "tests_on_radicals": {"with pure d spin": {"all_electron_a_in_HSE06_MHz": 149, "VASP's_error_percent": {"HSE06": 1, "r²SCAN": 4, "PBEsol": 0}}}}, "¹⁷O": {"I": "5/2", "γ/2π_MHz/T": -5.774, "Q_barn": -0.0256, "natural_abundance_percent": 0.038, "tests_on_radicals": {"with s-like spin": {"all_electron_a_in_HSE06_MHz": -275, "VASP's_error_percent": {"HSE06": 3, "r²SCAN": 15, "PBEsol": 6}}, "with pure p spin": {"all_electron_a_in_HSE06_MHz": -58.8, "VASP's_error_percent": {"HSE06": 5, "r²SCAN": 69, "PBEsol": 19}}, "VASP's_error_in_b_in_HSE06_percent": 2}}, "⁶⁷Zn": {"I": "5/2", "γ/2π_MHz/T": 2.669, "Q_barn": 0.122, "natural_abundance_percent": 4.1, "tests_on_radicals": {"with s-like spin": {"all_electron_a_in_HSE06_MHz": 577, "VASP's_error_percent": {"HSE06": -2, "r²SCAN": -1, "PBEsol": 0}}, "VASP's_error_in_b_in_HSE06_percent": 3}}}, "about_the_shells": "No symmetry was imposed on the runs. The approximate point group has those of the crystal's operations that keep the nearby atoms within 0.07 Å (0.2 Å in a flexible network, if its bonds match), and the main spins and their couplings within 15%, in HSE06 or on a mesh if one was run. Spins and tensors are averaged over it, since the supercell and its k-point often have less symmetry than the defect. Where they split like nuclei by more than that, the group found is too low. A shell is the nuclei of one element that lie about as far from the defect's middle and whose principal values match within about 5% of the largest, by symmetry or by chance. Its values are their mean, and its place, neighbours and axis are those of one of them. Only the defect's own atoms, those with the most spin and the most strongly coupled are given, and none that lies nearly as close to the defect's image in the next cell. The values are for one frozen structure, whose spin can be gathered on fewer atoms than ESR finds. A real centre that hops or tunnels between like distortions shows their average, and one on another of the host's sites may differ.", "approximate_point_group": "C3v", "shells": [{"nucleus": "¹⁰¹Ru", "count": 1, "role": "the defect's own and the one with the most spin in HSE06", "place_Å": "0.00 0.00 0.00", "neighbours": "4 O at 2.04 to 2.05 Å", "spin_on_each_atom": {"HSE06": 3.785, "DD-PBE0": 3.77, "r²SCAN": 3.669, "PBEsol": 3.506, "PBEsol on the mesh": 3.503}, "spin_in_its_sphere_in_HSE06": {"s": 0.008, "p": 0.049, "d": 3.466, "f": 0.002}, "isotropic_a_MHz": {"HSE06": 84.4, "DD-PBE0": 84.6, "r²SCAN": 81.0, "PBEsol": 48.5, "PBEsol on the mesh": 48.2}, "core's_part_of_a_in_HSE06_MHz": 20.0, "axial_b_MHz": {"HSE06": -0.03, "DD-PBE0": -0.03, "r²SCAN": -0.05, "PBEsol": -0.04, "PBEsol on the mesh": -0.06}, "principal_values_in_HSE06_MHz": [84.4, 84.4, 84.4], "quadrupole_coupling_eQVzz/h_MHz": {"HSE06": 13.8, "DD-PBE0": 13.8, "r²SCAN": 15.1, "PBEsol": 14.1, "PBEsol on the mesh": 13.8}, "η_in_HSE06": 0.0}, {"nucleus": "¹⁷O", "count": 4, "place_Å": "0.00 0.00 2.05", "from_the_nearest_atom_with_the_most_spin_Å": 2.05, "neighbours": "3 Zn at 2.02 Å and 1 Ru at 2.05 Å", "spin_on_each_atom": {"HSE06": 0.271, "DD-PBE0": 0.272, "r²SCAN": 0.284, "PBEsol": 0.297, "PBEsol on the mesh": 0.294}, "spin_in_its_sphere_in_HSE06": {"s": 0.01, "p": 0.2}, "isotropic_a_MHz": {"HSE06": -16.2, "DD-PBE0": -16.0, "r²SCAN": -20.1, "PBEsol": -13.7, "PBEsol on the mesh": -14.0}, "core's_part_of_a_in_HSE06_MHz": 6.89, "axial_b_MHz": {"HSE06": -2.06, "DD-PBE0": -2.05, "r²SCAN": -2.07, "PBEsol": -1.72, "PBEsol on the mesh": -1.69}, "principal_values_in_HSE06_MHz": [-20.3, -14.2, -14.0], "axis_of_b_in_HSE06": "0.00 0.00 1.00", "quadrupole_coupling_eQVzz/h_MHz": {"HSE06": -0.28, "DD-PBE0": -0.26, "r²SCAN": -0.15, "PBEsol": -0.11, "PBEsol on the mesh": -0.11}, "η_in_HSE06": 0.37}, {"nucleus": "¹⁷O", "count": 1, "place_Å": "0.00 0.00 -3.19", "from_the_nearest_atom_with_the_most_spin_Å": 3.19, "neighbours": "4 Zn at 1.97 to 2.01 Å", "spin_on_each_atom": {"HSE06": 0.007, "DD-PBE0": 0.008, "r²SCAN": 0.007, "PBEsol": 0.011, "PBEsol on the mesh": 0.011}, "spin_in_its_sphere_in_HSE06": {"p": 0.002}, "isotropic_a_MHz": {"HSE06": -0.48, "DD-PBE0": -0.51, "r²SCAN": -0.75, "PBEsol": -1.48, "PBEsol on the mesh": -1.14}, "core's_part_of_a_in_HSE06_MHz": 0.06, "axial_b_MHz": {"HSE06": -0.41, "DD-PBE0": -0.41, "r²SCAN": -0.4, "PBEsol": -0.38, "PBEsol on the mesh": -0.39}, "principal_values_in_HSE06_MHz": [-1.29, -0.08, -0.08], "axis_of_b_in_HSE06": "0.00 0.00 1.00", "quadrupole_coupling_eQVzz/h_MHz": {"HSE06": 0.24, "DD-PBE0": 0.25, "r²SCAN": 0.28, "PBEsol": 0.32, "PBEsol on the mesh": 0.34}, "η_in_HSE06": 0.0}, {"nucleus": "¹⁷O", "count": 9, "place_Å": "0.00 1.87 4.62", "from_the_nearest_atom_with_the_most_spin_Å": 4.98, "neighbours": "4 Zn at 1.95 to 1.97 Å", "spin_on_each_atom": {"HSE06": 0.004, "DD-PBE0": 0.004, "r²SCAN": 0.006, "PBEsol": 0.007, "PBEsol on the mesh": 0.007}, "spin_in_its_sphere_in_HSE06": {"p": 0.003}, "isotropic_a_MHz": {"HSE06": -0.54, "DD-PBE0": -0.55, "r²SCAN": -0.76, "PBEsol": -0.94, "PBEsol on the mesh": -1.17}, "core's_part_of_a_in_HSE06_MHz": 0.11, "axial_b_MHz": {"HSE06": -0.22, "DD-PBE0": -0.22, "r²SCAN": -0.26, "PBEsol": -0.29, "PBEsol on the mesh": -0.27}, "principal_values_in_HSE06_MHz": [-0.97, -0.33, -0.32], "axis_of_b_in_HSE06": "0.00 0.46 0.89", "quadrupole_coupling_eQVzz/h_MHz": {"HSE06": -0.21, "DD-PBE0": -0.21, "r²SCAN": -0.21, "PBEsol": -0.22, "PBEsol on the mesh": -0.21}, "η_in_HSE06": 0.13}, {"nucleus": "⁶⁷Zn", "count": 3, "place_Å": "0.00 1.92 2.67", "from_the_nearest_atom_with_the_most_spin_Å": 3.29, "neighbours": "4 O at 1.95 to 2.02 Å", "spin_on_each_atom": {"HSE06": 0.006, "DD-PBE0": 0.006, "r²SCAN": 0.009, "PBEsol": 0.013, "PBEsol on the mesh": 0.013}, "spin_in_its_sphere_in_HSE06": {"p": 0.001, "d": 0.004}, "isotropic_a_MHz": {"HSE06": 0.26, "DD-PBE0": 0.33, "r²SCAN": 0.62, "PBEsol": 1.34, "PBEsol on the mesh": 1.39}, "axial_b_MHz": {"HSE06": 0.19, "DD-PBE0": 0.2, "r²SCAN": 0.23, "PBEsol": 0.28, "PBEsol on the mesh": 0.28}, "principal_values_in_HSE06_MHz": [0.65, 0.22, -0.08], "axis_of_b_in_HSE06": "0.00 0.92 0.40", "quadrupole_coupling_eQVzz/h_MHz": {"HSE06": 9.1, "DD-PBE0": 9.12, "r²SCAN": 9.06, "PBEsol": 9.28, "PBEsol on the mesh": 9.24}, "η_in_HSE06": 0.11}, {"nucleus": "⁶⁷Zn", "count": 6, "place_Å": "1.64 -2.87 0.01", "from_the_nearest_atom_with_the_most_spin_Å": 3.3, "neighbours": "4 O at 1.95 to 2.01 Å", "spin_on_each_atom": {"HSE06": 0.008, "DD-PBE0": 0.009, "r²SCAN": 0.011, "PBEsol": 0.016, "PBEsol on the mesh": 0.017}, "spin_in_its_sphere_in_HSE06": {"p": 0.001, "d": 0.005}, "isotropic_a_MHz": {"HSE06": 0.16, "DD-PBE0": 0.22, "r²SCAN": 0.37, "PBEsol": 0.97, "PBEsol on the mesh": 1.17}, "axial_b_MHz": {"HSE06": 0.19, "DD-PBE0": 0.2, "r²SCAN": 0.23, "PBEsol": 0.28, "PBEsol on the mesh": 0.28}, "principal_values_in_HSE06_MHz": [0.55, -0.23, 0.16], "quadrupole_coupling_eQVzz/h_MHz": {"HSE06": 8.52, "DD-PBE0": 8.54, "r²SCAN": 8.49, "PBEsol": 8.7, "PBEsol on the mesh": 8.66}, "η_in_HSE06": 0.48}], "agreement_between_methods": {"about": "Each is against HSE06. The overlap is 1 − Σ|s − s′|/Σ(|s| + |s′|) over all atoms, and is 1 where their spins are the same. The counts and the mean are over the shells above that have a principal value of 5 MHz or more in HSE06, and the mean is of the changes' sizes, in the principal value whose axis lies nearest to that of HSE06's largest. DD-PBE0 has nearly HSE06's share of exact exchange in this host, so their agreement is little test.", "DD-PBE0": {"overlap_of_the_atoms'_spins": 1.0, "shells_with_the_same_sign_of_a": "2 of 2", "same_strongest_shell": true, "mean_change_in_the_largest_principal_value_percent": 1}, "r²SCAN": {"overlap_of_the_atoms'_spins": 0.98, "shells_with_the_same_sign_of_a": "2 of 2", "same_strongest_shell": true, "mean_change_in_the_largest_principal_value_percent": 12}, "PBEsol": {"overlap_of_the_atoms'_spins": 0.94, "shells_with_the_same_sign_of_a": "2 of 2", "same_strongest_shell": true, "mean_change_in_the_largest_principal_value_percent": 29}}, "host_crystal": {"space_group": "P6_3mc", "primitive_cell_Å": ["3.2354 0.0000 0.0000", "-1.6177 2.8020 0.0000", "0.0000 0.0000 5.2115"], "supercell_matrix": [[2, 4, -1], [1, -3, -1], [-4, -3, -1]], "nearest_image_Å": 12.4}, "run_times": ["a rough start in PBEsol or PBEsol+U, an HSE06 relaxation, and the couplings in HSE06 and then in the three other methods, and in PBEsol on a mesh, in VASP (140 atoms): 7,421 s on 32 vCPUs (AMD EPYC).", "a rough start in PBEsol or PBEsol+U and an HSE06 relaxation of the other state, in VASP (140 atoms): 2,853 s on 32 vCPUs (Intel Xeon)."]}